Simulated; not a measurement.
{"formula": "LiSr2(CN2)Br3", "space_group": "Fd-3m", "property": "point defect", "of": {"defect": "Mg on Li's site"}, "method": {"name": "r²SCAN supercell at one k-point, searched from several starting structures in PBEsol, corrected for its size, and set against HSE06's band edges", "program": "VASP 6.6.1, with our DFT code for the band edges and the permittivity, and pydefect 0.10.1 for the correction"}, "notes": ["Charges from +1 to −1 were calculated, in a supercell of 72 atoms whose images lie 10.3 Å apart. There, at one mean-value k-point, away from Γ, VASP relaxed eleven defect structures with PBEsol, and then, with r²SCAN, the best at each charge that the defect held. A relaxation stops, often at its first step in the second functional, once it is predicted to gain under 4 meV more in the first or 8 meV in the second, and that gain is counted. One that runs out of steps may have up to 50 meV left. The size correction (after Kumagai and Oba) uses a static permittivity of 12.5.", "Aligned by the mean electrostatic potential, HSE06's valence-band top lies 0.56 eV below r²SCAN's, and its conduction-band bottom 0.04 eV below r²SCAN's, whose gap is 4.70 eV with the supercell's settings. Unless it is said below, a deep level stays put while those edges move, so its depth changes by that edge's shift.", "The remaining notes are on the crystal's structure and ground state.", "The gap in r²SCAN is typically 20 to 30% too narrow, by our tests."], "caution": "Some of these results are doubtful; see the notes after them.", "values": {"host_band_gap_eV": 5.22, "stable_charges": [1, 0], "further_charges_may_be_stable": true, "transition_levels": [{"charges": "+1/0", "above_valence_band_eV": null, "below_conduction_band_eV": null}], "formation_energy_with_fermi_level_at_valence_band_top_eV": {"+1": -2.2, "0": null, "-1": 7.25}, "formation_energy_with_fermi_level_in_mid_gap_eV": 0.41, "growth_for_these_energies": {"favours_the_defect": "most", "chemical_potentials_from_elements_at_0_K_eV": {"Mg": -0.8, "Li": -0.97}, "in_equilibrium_with": ["elemental C", "solid Sr₂(CN₂)Br₂ from OQMD", "solid SrBr₂ from the Materials Project", "solid Mg₃N₂ from the Materials Project", "solid MgCN₂ from the Materials Project"]}, "unpaired_electrons": {"+1": 0, "0": 1}}, "structure": {"origin_choice": 2, "cell": {"a": 14.632}, "sites": [["Li", "16c", 0, 0, 0], ["Sr", "32e", 0.2783, 0.2783, 0.2783], ["C", "16d", 0.5, 0.5, 0.5], ["N", "32e", 0.4517, 0.4517, 0.4517], ["Br", "48f", 0.3211, 0.125, 0.125]], "relaxed_in": "r²SCAN", "starting_structure": "a calculated one from the Materials Project"}, "ground_state": {"method": "r²SCAN", "program": "our DFT code", "energy_above_hull_meV_per_atom": 0, "magnetic_order": "none"}, "notes_on_the_results": {"notes": ["It isn't known whether the defect can turn negative.", "At a charge of +1, it has 6 Br at 2.69 Å, where Li had 6 Br at 2.79 Å. At a charge of 0 the defect has the localised electron. 41% of its orbital is on one Mg, with 50% in all on six Br nearby. The Mg's 6 bonds to Br, of 2.69 Å, lengthen by 0.25 Å.", "At a charge of −1 it or the atoms near it can rearrange, but the best such structure that was found misses being stable by 0.09 eV where it comes nearest: it has 6 Br at 3.18 to 3.21 Å, where Li had 6 Br at 2.79 Å.", "The following capture's numbers are only for information, and aren't settled, since the energy of one of its two charges isn't. At a charge of 0 the defect can capture a hole from the valence-band top, which frees 4.13 eV. The atoms then move, by 6.2 amu^½ Å in mass-weighted distance, and give 1.37 eV to phonons, so the emission peaks at 2.76 eV. Of that relaxation, 0.37 eV is the correction for the cell's size, mostly for the ions' polarisation beyond it. The motion and its forces are only those within the cell. By the forces that set off that motion, the phonons' mean energy is 17 meV, and so the Huang–Rhys factor is 79. That makes the band 0.36 eV wide at half its height in the cold, and 0.64 eV at 300 K. The two states' parabolas cross 1.4 eV up, which is the classical barrier to capture without light. Any error in HSE06's gap passes into these energies.", "At a charge of 0 the electron is loosely trapped. In our tests such ones came out up to 1.1 eV deeper than in HSE06, so that charge's energy and levels aren't settled.", "These numbers aren't settled, and are only for information. With the Fermi level at the valence-band top, the formation energy came out at 1.93 eV at a charge of 0. A localised carrier's energy is from an orbital of the distorted cell without it, and moves with its band edge from r²SCAN to HSE06. Counted from the valence-band top, the runs put the level (+1/0) at 4.13 eV.", "Br₂ and N₂ are taken as no richer than at 1000 K and 1 bar, and all else is at 0 K. With the Fermi level less than 2.20 eV above the valence-band top its energy is below zero, so it would form until it had pushed the Fermi level back.", "Only the nearest neighbours are listed, so longer bonds may be left out. HSE06 often makes so wide a gap too narrow, by a few tenths of an eV or, in the widest, by over 2 eV, so levels may lie further from one edge or both than is given, and one just inside the true gap may be missed. The edges' error also passes into the formation energies of charged states, and of those with a shallow or localised carrier."], "on_the_method": {"known_error": "Twenty donors' levels were 0.15 eV from measured ones on average, but the seven deeper than 0.1 eV were 0.4 off and the worst 1.4; formation energies were 0.5 eV off for Schottky and Frenkel pairs, nearly all in halides, and a like calculation of neutral oxygen vacancies was 0.8 eV off."}}, "run_times": {"this_property": ["Our DFT code, r²SCAN single point (36 atoms, 16 k-points): 15 s on 4 vCPUs (Intel Xeon).", "Our DFT code, HSE06 single point (36 atoms, 2×2×2 k-mesh): 86 s on 16 vCPUs (Intel Xeon).", "Our DFT code, r²SCAN single point with band energies (36 atoms, 3×3×3 k-mesh, bands at 4 k-points): 48 s on 4 vCPUs (Intel Xeon).", "Our DFT code, r²SCAN DFPT Γ-point phonons, permittivity and Born charges with their ground state (36 atoms, 16 k-points, further k-points of its own for the field's response): 2.1 min on 16 vCPUs (Intel Xeon).", "pydefect, finite-size charge corrections, 14 runs: 2 to 4 s each on 4 vCPUs, summing to 40 s.", "Its runs, timed or not, include those on the perfect crystal, and any on an element, but not those behind its hull of competing phases."]}}